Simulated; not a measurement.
{"series": "Crystals in I4/mmm with 2 Cu, 2 Ge and 1 X in the primitive cell: Hall coefficients", "what_changes": "the element X, and at times its site or the structure's type", "about": "These values are gathered from the members' own records, and the series may have further members that aren't given here. A pair of members is compared in the methods that have both. The methods disagree on it if two put it in opposite orders, each by more than any stated margin, and it's otherwise too close to tell if one is within that margin. Signs are counted likewise. A percentage is null where the mean size is within the margin. Agreement between methods doesn't show that they're right.", "quantities": [{"quantity": "the mean weak-field Hall coefficient at 295 K, for equal mean free paths, in 1e-10 m³/C", "methods_and_checks": ["Plane-wave PAW DFT, on perfect crystals at zero pressure, some of which may really be disordered, or stable only at another pressure or temperature. The main method is r²SCAN. Every method takes the main one's 0 K lattice. The transport is semiclassical, and the scattering isn't calculated: all states are assumed to have equal paths. The mean is a third of the Hall tensor's trace, and is negative for electrons. Our Hall coefficients missed their lab check, which was fixed beforehand for equal paths. In 15 nonmagnetic compounds at room temperature, two of them silicides and none an aluminide, the main method's differed from the measured ones by a median 59%, with one sign wrong, and 5 of 14 elements' signs were wrong too. For equal times the compounds' differed by 57%, with no sign wrong. With the phonons' own scattering they differed by 39%, with no sign wrong, in the 14 that gave a value. Most of the measurements are of films or were read off figures, and three doubtful ones were left out. Other studies of three of our worst misses, which we looked for only afterwards, differ from those used by up to tenfold and lie nearer to ours, so these figures may overstate our errors up to twofold."], "members": [{"member": "CaCu2Ge2 (I4/mmm)", "note": "In HSE06 the program warned of a possible lower state, with a gap or unpaired spins, though true metals can get that warning too. None was searched for.", "r²SCAN": 0.998, "PBEsol": 1.05, "LAK": 1.05, "HSE06": 0.951, "r²SCAN with spin–orbit coupling": 0.999}, {"member": "SrCu2Ge2 (I4/mmm)", "note": "In HSE06 the program warned of a possible lower state, with a gap or unpaired spins, though true metals can get that warning too. None was searched for. In r²SCAN its bands' parts of the mean Hall coefficient for equal paths nearly cancel, so unequal scattering could change even its sign.", "r²SCAN": 0.631, "PBEsol": 0.724, "LAK": 0.648, "HSE06": 0.491, "r²SCAN with spin–orbit coupling": 0.63}, {"member": "YCu2Ge2 (I4/mmm)", "r²SCAN": 3.46, "PBEsol": 3.43, "LAK": 3.27, "HSE06": 2.91, "r²SCAN with spin–orbit coupling": 3.46}, {"member": "LaCu2Ge2 (I4/mmm)", "r²SCAN": 3.53, "PBEsol": 3.44, "LAK": 3.61, "HSE06": 3.6, "r²SCAN with spin–orbit coupling": 3.53}], "agreement": {"margin": 0.05, "all methods": {"on_each_member's_sign": {"agree": 4, "disagree": 0}, "on_each_pair's_order": {"agree": 5, "disagree": 0, "too_close_to_tell": 1}}, "PBEsol against r²SCAN": {"on_each_member's_sign": {"agree": 4, "disagree": 0}, "on_each_pair's_order": {"agree": 5, "disagree": 0, "too_close_to_tell": 1}, "mean_difference": 0.00625, "mean_absolute_difference_as_percent_of_the_mean_size": 3.1, "mean_absolute_difference_in_changes_between_members_as_percent_of_their_mean_size": 5.7}, "LAK against r²SCAN": {"on_each_member's_sign": {"agree": 4, "disagree": 0}, "on_each_pair's_order": {"agree": 6, "disagree": 0}, "mean_difference": -0.0102, "mean_absolute_difference_as_percent_of_the_mean_size": 3.9, "mean_absolute_difference_in_changes_between_members_as_percent_of_their_mean_size": 7.6}, "HSE06 against r²SCAN": {"on_each_member's_sign": {"agree": 4, "disagree": 0}, "on_each_pair's_order": {"agree": 6, "disagree": 0}, "mean_difference": -0.167, "mean_absolute_difference_as_percent_of_the_mean_size": 9.4, "mean_absolute_difference_in_changes_between_members_as_percent_of_their_mean_size": 17.5}, "r²SCAN with spin–orbit coupling against r²SCAN": {"on_each_member's_sign": {"agree": 4, "disagree": 0}, "on_each_pair's_order": {"agree": 6, "disagree": 0}, "mean_difference": 0.0, "mean_absolute_difference_as_percent_of_the_mean_size": 0.0, "mean_absolute_difference_in_changes_between_members_as_percent_of_their_mean_size": 0.1}}}, {"quantity": "the mean weak-field Hall coefficient at 295 K, for equal relaxation times, in 1e-10 m³/C", "methods_and_checks": ["Plane-wave PAW DFT, on perfect crystals at zero pressure, some of which may really be disordered, or stable only at another pressure or temperature. The main method is r²SCAN. Every method takes the main one's 0 K lattice. The transport is semiclassical, and the scattering isn't calculated: all states are assumed to have equal times. The mean is a third of the Hall tensor's trace, and is negative for electrons. Our Hall coefficients missed their lab check, which was fixed beforehand for equal paths. In 15 nonmagnetic compounds at room temperature, two of them silicides and none an aluminide, the main method's differed from the measured ones by a median 59%, with one sign wrong, and 5 of 14 elements' signs were wrong too. For equal times the compounds' differed by 57%, with no sign wrong. With the phonons' own scattering they differed by 39%, with no sign wrong, in the 14 that gave a value. Most of the measurements are of films or were read off figures, and three doubtful ones were left out. Other studies of three of our worst misses, which we looked for only afterwards, differ from those used by up to tenfold and lie nearer to ours, so these figures may overstate our errors up to twofold."], "members": [{"member": "CaCu2Ge2 (I4/mmm)", "note": "In HSE06 the program warned of a possible lower state, with a gap or unpaired spins, though true metals can get that warning too. None was searched for.", "r²SCAN": 0.234, "PBEsol": 0.452, "LAK": 0.202, "HSE06": 0.081, "r²SCAN with spin–orbit coupling": 0.271}, {"member": "SrCu2Ge2 (I4/mmm)", "note": "In HSE06 the program warned of a possible lower state, with a gap or unpaired spins, though true metals can get that warning too. None was searched for. In r²SCAN its bands' parts of the mean Hall coefficient for equal paths nearly cancel, so unequal scattering could change even its sign.", "r²SCAN": 0.901, "PBEsol": 1.02, "LAK": 0.804, "HSE06": 0.725, "r²SCAN with spin–orbit coupling": 0.884}, {"member": "YCu2Ge2 (I4/mmm)", "r²SCAN": 0.746, "PBEsol": 1.26, "LAK": 0.682, "HSE06": 0.499, "r²SCAN with spin–orbit coupling": 0.742}, {"member": "LaCu2Ge2 (I4/mmm)", "r²SCAN": 2.19, "PBEsol": 2.31, "LAK": 2.27, "HSE06": 2.3, "r²SCAN with spin–orbit coupling": 2.21}], "agreement": {"margin": 0.05, "all methods": {"on_each_member's_sign": {"agree": 4, "disagree": 0}, "on_each_pair's_order": {"agree": 5, "disagree": 1}}, "PBEsol against r²SCAN": {"on_each_member's_sign": {"agree": 4, "disagree": 0}, "on_each_pair's_order": {"agree": 5, "disagree": 1}, "mean_difference": 0.243, "mean_absolute_difference_as_percent_of_the_mean_size": 23.9, "mean_absolute_difference_in_changes_between_members_as_percent_of_their_mean_size": 21.3}, "LAK against r²SCAN": {"on_each_member's_sign": {"agree": 4, "disagree": 0}, "on_each_pair's_order": {"agree": 6, "disagree": 0}, "mean_difference": -0.0282, "mean_absolute_difference_as_percent_of_the_mean_size": 6.7, "mean_absolute_difference_in_changes_between_members_as_percent_of_their_mean_size": 9.3}, "HSE06 against r²SCAN": {"on_each_member's_sign": {"agree": 4, "disagree": 0}, "on_each_pair's_order": {"agree": 6, "disagree": 0}, "mean_difference": -0.117, "mean_absolute_difference_as_percent_of_the_mean_size": 16.9, "mean_absolute_difference_in_changes_between_members_as_percent_of_their_mean_size": 18.2}, "r²SCAN with spin–orbit coupling against r²SCAN": {"on_each_member's_sign": {"agree": 4, "disagree": 0}, "on_each_pair's_order": {"agree": 6, "disagree": 0}, "mean_difference": 0.009, "mean_absolute_difference_as_percent_of_the_mean_size": 1.9, "mean_absolute_difference_in_changes_between_members_as_percent_of_their_mean_size": 3.1}}}, {"quantity": "the transverse magnetoresistance at 295 K, in 10 T and for a path of 10 nm, in %", "methods_and_checks": ["Plane-wave PAW DFT, on perfect crystals at zero pressure, some of which may really be disordered, or stable only at another pressure or temperature. The main method is r²SCAN. Every method takes the main one's 0 K lattice. The transport is semiclassical, and the scattering isn't calculated: all states are assumed to have equal paths. It's a mean over three axes at right angles, and has no lab check."], "members": [{"member": "CaCu2Ge2 (I4/mmm)", "note": "In HSE06 the program warned of a possible lower state, with a gap or unpaired spins, though true metals can get that warning too. None was searched for.", "r²SCAN": 0.62, "PBEsol": 0.66, "LAK": 0.57, "HSE06": 0.59, "r²SCAN with spin–orbit coupling": 0.61}, {"member": "SrCu2Ge2 (I4/mmm)", "note": "In HSE06 the program warned of a possible lower state, with a gap or unpaired spins, though true metals can get that warning too. None was searched for. In LAK the program warned that the magnetoresistance hadn't converged for some directions of the field.", "r²SCAN": 0.69, "PBEsol": 0.72, "LAK": 0.67, "HSE06": 0.68, "r²SCAN with spin–orbit coupling": 0.66}, {"member": "YCu2Ge2 (I4/mmm)", "r²SCAN": 0.92, "PBEsol": 0.91, "LAK": 0.87, "HSE06": 0.8, "r²SCAN with spin–orbit coupling": 0.92}, {"member": "LaCu2Ge2 (I4/mmm)", "r²SCAN": 0.96, "PBEsol": 1.0, "LAK": 0.91, "HSE06": 0.86, "r²SCAN with spin–orbit coupling": 0.96}], "agreement": {"margin": 0.01, "all methods": {"on_each_member's_sign": {"agree": 4, "disagree": 0}, "on_each_pair's_order": {"agree": 6, "disagree": 0}}, "PBEsol against r²SCAN": {"on_each_member's_sign": {"agree": 4, "disagree": 0}, "on_each_pair's_order": {"agree": 6, "disagree": 0}, "mean_difference": 0.025, "mean_absolute_difference_as_percent_of_the_mean_size": 3.8, "mean_absolute_difference_in_changes_between_members_as_percent_of_their_mean_size": 12.8}, "LAK against r²SCAN": {"on_each_member's_sign": {"agree": 4, "disagree": 0}, "on_each_pair's_order": {"agree": 6, "disagree": 0}, "mean_difference": -0.0425, "mean_absolute_difference_as_percent_of_the_mean_size": 5.3, "mean_absolute_difference_in_changes_between_members_as_percent_of_their_mean_size": 7.2}, "HSE06 against r²SCAN": {"on_each_member's_sign": {"agree": 4, "disagree": 0}, "on_each_pair's_order": {"agree": 6, "disagree": 0}, "mean_difference": -0.065, "mean_absolute_difference_as_percent_of_the_mean_size": 8.2, "mean_absolute_difference_in_changes_between_members_as_percent_of_their_mean_size": 32.0}, "r²SCAN with spin–orbit coupling against r²SCAN": {"on_each_member's_sign": {"agree": 4, "disagree": 0}, "on_each_pair's_order": {"agree": 6, "disagree": 0}, "mean_difference": -0.01, "mean_absolute_difference_as_percent_of_the_mean_size": 1.3, "mean_absolute_difference_in_changes_between_members_as_percent_of_their_mean_size": 8.0}}}]}